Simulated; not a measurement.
{"formula": "Sc3RuPt2", "space_group": "P-3m1", "property": "orbital make-up of the electronic states", "method": {"name": "r²SCAN, with Löwdin's projections of the states", "program": "our DFT code", "known_error": "In our tests on 61 crystals, our DFT code and VASP agreed within 0.05 eV on a centre and 1 point on a share nine times in ten, but another choice of orbitals often changes a share by 10 to 60% of itself, and typically moves a centre by 0.1 eV, or by 0.3 for an early metal's d and 0.7 for a metal's p."}, "notes": ["Our DFT code projects the states on free atoms' orbitals, made orthogonal by Löwdin's method, and our own script averages over energy, so counts and shares are approximate.", "A shell's centre is the mean energy of the middle 80% of its filled states, over all its element's atoms, and its marks are the means around their 10% and 90% points. Its count includes its share of the bonds, so a formally empty shell has one too.", "Energies are from the Fermi level, and states are counted down to −12 eV, or −17 for Sc 3d. A shell may have gaps between its marks, so its centre is a mean and needn't be a level. Weight in a distant band can pull a mark far out, and the centre too.", "Densities of states are of both spins, and are converged to about 5%, except beside narrow peaks and in dips. Those at the Fermi level are averaged over about 0.1 eV, so beside a steep edge they take in its tail.", "The rest of the states lies in shells that aren't named, such as most elements' outer s, or in no orbital, as between the atoms. Most metals' empty p shells aren't projected on, so their neighbours' counts and shares take in part of that weight.", "The d shell of Sc is wide enough to take in part of the neighbours' states, so its weight in the filled states and at the Fermi level can be too high.", "These states are calculated without spin–orbit coupling, which would split Pt 5d."], "caution": "The crystal's structure or ground state is in some doubt; see the notes after the results.", "structure": {"cell": {"a": 4.593, "c": 5.628}, "sites": [["Sc", "1a", 0, 0, 0], ["Sc", "2d", "1/3", "2/3", 0.3373], ["Ru", "1b", 0, 0, 0.5], ["Pt", "2d", "1/3", "2/3", 0.8275]], "relaxed_in": "r²SCAN", "starting_structure": "a calculated one from the Alexandria database"}, "values": {"filled_shells": {"Sc 3d": {"electrons_per_atom": 1.8, "centre_eV": -2.9, "lower_mark_eV": -5.1, "upper_mark_eV": -0.7}, "Ru 4d": {"electrons_per_atom": 7.6, "centre_eV": -2.17, "lower_mark_eV": -4.1, "upper_mark_eV": -1.3}, "Pt 5d": {"electrons_per_atom": 9.0, "centre_eV": -4.1, "lower_mark_eV": -5.0, "upper_mark_eV": -2.7}}, "states_at_the_fermi_level_per_eV_per_atom": 0.62, "mean_states_per_eV_per_atom_in_ranges_from_the_fermi_level": {"−1.5 to 0 eV": 0.42, "−0.3 to 0 eV": 0.49, "0 to 0.3 eV": 0.62, "0 to 1.5 eV": 0.78}, "shares_at_the_fermi_level_percent": {"Sc 3d": 32, "Pt 5d": 23, "Ru 4d": 20, "the rest": 25}, "states_at_the_fermi_level_per_eV_per_atom_of_its_element": {"Sc 3d": 0.39, "Ru 4d": 0.76, "Pt 5d": 0.42}}, "ground_state": {"method": "r²SCAN", "program": "our DFT code", "energy_above_hull_meV_per_atom": 36, "magnetic_order": "none"}, "notes_on_the_results": {"notes": ["Within 1.5 eV of the Fermi level the density of states, per eV and atom and averaged over about 0.1 eV, is highest (1.27) at the upper end of that range. Within 1.5 eV of the Fermi level it is lowest (0.22) at −0.55 eV.", "The remaining notes are on the crystal's structure and ground state.", "Another structure of this formula, one from Alexandria in space group P4/mmm, lies 29 meV per atom below the crystal."]}, "run_times": {"this_property": ["Our DFT code, r²SCAN single point with density of states (6 atoms, 567 k-points, 3,468-point k-mesh for the density of states): 9 s on 16 vCPUs (AMD EPYC)."]}}